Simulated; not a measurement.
{"formula": "NaLiNi2F6", "space_group": "R3", "property": "refractive index and optical absorption", "method": {"name": "r²SCAN+U by independent particles, moved to HSE06's gap, without excitons, local fields, phonons or spin–orbit coupling", "program": "dft", "known_error": "We have no test on magnets, and in our tests on 54 other crystals with direct gaps over 1.2 eV, it missed the refractive index measured below the gap by 3% on average."}, "notes": ["In a magnet one shift for all transitions is crude, and those within an ion's own shell, which colour many such crystals, are missing.", "The onsets share the error of HSE06's gap. In our tests on 44 magnetic insulators of 3d metals, HSE06 missed the measured gap, mostly an edge of absorption, by 0.7 eV on average, and was usually too wide.", "Coordinates of k are in the reciprocal axes of the conventional cell.", "The remaining notes are on the crystal's structure and ground state.", "In our tests on five chlorides and bromides, the gap in r²SCAN with a U was up to 1.5 eV too narrow. We have tested no fluoride, whose gap may be several eV too narrow.", "r²SCAN+U can choose the wrong magnetic order, or give one to a crystal that really has none."], "structure": {"cell": {"a": 5.233, "c": 13.82}, "sites": [["Na", "3a", 0, 0, 0], ["Li", "3a", 0, 0, 0.487], ["Ni", "3a", 0, 0, 0.2837], ["Ni", "3a", 0, 0, 0.788], ["F", "9b", 0.0078, 0.3658, 0.5407], ["F", "9b", 0.0184, 0.6136, 0.0456]], "relaxed_in": "r²SCAN+U (U = 2.4 eV on Ni)", "starting_structure": "a calculated one from the Alexandria database"}, "values": {"refractive_index_at_long_wavelengths": 1.48, "electronic_permittivity": 2.2, "refractive_index_at_589_nm": 1.49, "birefringence_at_long_wavelengths": 0.001, "birefringence_at_589_nm": 0.001, "abbe_number": 68, "onset_of_direct_absorption_at_1_per_μm_eV": 6.43, "onset_above_band_gap_eV": 0.17, "onset_of_direct_absorption_at_10_per_μm_eV": 6.57, "direct_absorption_at_589_nm_per_μm": 0, "efficiency_of_an_ideal_solar_cell_0.5_μm_thick_by_direct_absorption_percent": 0.0}, "ground_state": {"method": "r²SCAN+U", "program": "dft", "energy_above_hull_meV_per_atom": 28, "magnetic_order": "ferrimagnetic"}, "notes_on_the_results": {"notes": ["Every transition is moved up by 1.15 eV, which makes the least direct gap 6.31 eV, as in HSE06. The band gap in HSE06 is 6.26 eV, and without a phonon or the flip of a spin nothing is absorbed between the two.", "The transition across r²SCAN+U's least direct gap, at the zone-boundary point k = (0, 0.5, 1), is forbidden or nearly so: its Kane energy 2|p|²/m is under 0.01 eV. No transition at that point up to 3.0 eV higher has a mean Kane energy of 1 eV.", "The polarisations' onsets lie close together: their spread, from where one reaches 1 per μm to where all do, is 0.01 eV.", "Up to 13 eV, the mean ε₂, smoothed by 0.1 eV, has 5 peaks, of which the lowest in energy and the most prominent are 0.67 at 6.6 eV, 1.2 at 7.2 eV, 1.2 at 8.6 eV and 1.2 at 11.4 eV.", "The remaining notes are on the crystal's structure and ground state.", "Its opposed Ni moments are equal, as in an antiferromagnet, and it counts as ferrimagnetic only because no symmetry relates their sites."]}, "run_times": {"this_property": ["HSE06 single point with band energies (10 atoms, 4×4×4 k-mesh, bands at 1 k-point, spin-polarised): 24 s on 16 vCPUs (Intel Xeon).", "r²SCAN+U single point with independent-particle optics (10 atoms, 7×7×7 k-mesh, 82 bands, k·p interpolation between the k-points, spin-polarised): 69 s on 4 vCPUs (Intel Xeon).", "r²SCAN+U single point with independent-particle optics (10 atoms, 7×7×7 k-mesh, 1 k-point for the optics, 28 empty bands, spin-polarised): 89 s on 4 vCPUs (Intel Xeon).", "Together these used 17 vCPU-minutes."]}}